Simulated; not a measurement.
{"formula": "CuCrTiS4", "space_group": "P2/m", "property": "band gap", "method": {"name": "HSE06, without phonons or spin–orbit coupling", "program": "dft", "known_error": "In our tests on 44 magnetic insulators of 3d metals, HSE06 missed the measured gap, mostly an edge of absorption, by 0.7 eV on average, and was usually too wide."}, "notes": ["Whether the gap is direct is judged in the zone of the magnetic cell, which is twice as large as the crystal's primitive cell and folds its bands.", "HSE06 can open a false gap in a magnetic chalcogenide, pnictide or intermetallic compound of V, Cr, Fe, Co or Ni that is really a metal, or make a real gap far too wide: in one of our tests three times the measured one.", "The remaining notes are on the crystal's structure and ground state.", "r²SCAN can give a metal moments that are too large, or that the real one lacks, and can choose the wrong order."], "caution": "The crystal's structure or ground state is in some doubt; see the notes after the results.", "structure": {"cell": {"a": 5.94, "b": 3.458, "c": 11.481, "beta": 89.92}, "sites": [["Cu", "1a", 0, 0, 0], ["Cu", "1h", 0.5, 0.5, 0.5], ["Cr", "2m", 0.0102, 0, 0.744], ["Ti", "2n", 0.4769, 0.5, 0.7554], ["S", "2m", 0.3274, 0, 0.878], ["S", "2m", 0.3344, 0, 0.3665], ["S", "2n", 0.1602, 0.5, 0.1369], ["S", "2n", 0.1691, 0.5, 0.6249]], "relaxed_in": "r²SCAN", "starting_structure": "a calculated one from the Materials Project"}, "values": {"band_gap_eV": 0.46, "gap_type": "direct", "least_direct_gap_eV": 0.46}, "ground_state": {"method": "r²SCAN", "program": "dft", "energy_above_hull_meV_per_atom": 81, "band_gap_eV": 0.0, "magnetic_order": "antiferromagnetic"}, "notes_on_the_results": {"notes": ["The remaining notes are on the crystal's structure and ground state.", "The crystal lies 81 meV per atom above another structure of this formula, one from the Materials Project in space group Imma.", "The ground state's bands, in r²SCAN, touch or overlap only slightly, and that functional can close a real gap."]}, "run_times": {"this_property": ["HSE06 single point with band energies, 3 runs (28 atoms, 48 k-points, spin-polarised): from 77 s (bands at 5 k-points) to 1.7 min (bands at 7 k-points) on 32 vCPUs (AMD EPYC), summing to 4.4 min.", "PBEsol+U single point, 6 runs (28 atoms, 15 k-points, spin-polarised): 13 to 24 s each on 4 vCPUs (AMD EPYC), summing to 1.9 min.", "PBEsol+U search for the lowest filling of the orbitals (28 atoms, 15 k-points, spin-polarised, light settings): 17 s on 4 vCPUs (AMD EPYC).", "Together these used 2.5 vCPU-hours."]}}